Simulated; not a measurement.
{"formula": "SrLaNi2P2", "space_group": "P-3m1", "property": "optical response and colour of a metal", "method": {"name": "r²SCAN", "program": "dft", "known_error": "In our tests on 21 metals, its reflectance near 633 nm missed the measured one by 4 percentage points in the median, but by 19 to 28 in copper, TiN and AuAl₂, and in an earlier test by 38 in VN."}, "notes": ["The spectrum is that of independent particles, without local fields or spin–orbit coupling. The free electrons' damping isn't calculated, but taken as 0.1 eV. The transitions between bands are smeared by 0.1 eV, and their lifetimes, which would smooth peaks and dips, are left out.", "A reflectance is a flat surface's at normal incidence, and the colour is that of its mirror reflection in daylight. They and ε are means over polarisations. The film is free-standing and has that mean ε, and the sunlight is AM1.5G. The sphere is far smaller than the wavelength, and a value for a range is a mean over photon energy. The dip is the lowest clear local minimum from 390 to 750 nm, and its place is only rough.", "r²SCAN misplaces the f levels of La, so the transitions from or to them are unreliable.", "The lowest plasmon is taken as the first energy at which ε₁ rises through zero with an ε₂ under 2, or under 5 if that zero is sharp. The strongest peak of energy loss can lie far higher."], "values": {"unscreened_plasma_energy_of_free_electrons_eV": 3.55, "least_unscreened_plasma_energy_over_polarisations_eV": 0.81, "polarisation_of_plasmon_and_onset": "across c", "lowest_plasmon_eV": 2.41, "interband_onset_eV": null, "width_of_clear_window_above_plasmon_eV": 0.0, "reflectance_percent": {"450 nm": 30, "550 nm": 46, "633 nm": 50, "650 nm": 49}, "permittivity_at_633_nm": {"ε1": 0.67, "ε2": 14}, "dip_in_reflectance": {"wavelength_nm": 490, "reflectance_percent": 26}, "interband_ε2": {"0.5 eV": 32, "0.75 eV": 26, "1 eV": 17, "1.25 eV": 7.5, "1.5 eV": 7.9, "2 eV": 13, "3 eV": 7.8, "5 eV": 5.6}, "colour_CIELAB": {"L*": 72, "a*": 5, "b*": 17, "C*": 18}, "sunlight_absorbed_by_an_opaque_piece_percent": 52, "daylight_through_a_10_nm_film_percent": 44, "width_of_hyperbolic_range_eV": 0.28, "absorption_of_a_small_sphere_in_water_um2_per_um3": {"400 to 700 nm": 22, "700 to 1350 nm": 8.5}, "mean_interband_ε2_from_800_to_2500_nm": 17}, "structure": {"cell": {"a": 3.967, "c": 8.591}, "sites": [["Sr", "1a", 0, 0, 0], ["La", "1b", 0, 0, 0.5], ["Ni", "2d", "1/3", "2/3", 0.2613], ["P", "2d", "1/3", "2/3", 0.7441]], "relaxed_in": "r²SCAN", "starting_structure": "a calculated one from the Open Quantum Materials Database"}, "ground_state": {"method": "r²SCAN", "program": "dft", "energy_above_hull_meV_per_atom": 16, "magnetic_order": "none"}, "notes_on_the_results": {"notes": ["The free electrons' plasma energy is 3.55 eV (4.3 across c and 0.8 along c). The plasmon is given for light polarised across c, where the crystal conducts best. That polarisation's ε₁ first rises through zero at 1.54 eV, but with an ε₂ of 8.2 that is too damped to count as a plasmon. The lowest zero that is sharp, or has little loss, is the plasmon at 2.41 eV. By axis, the lowest plasmons are: 2.41 eV (a zero at 1.54 eV is too damped) across c and none under 8 eV (a zero at 0.11 eV is too damped) along c.", "Up to 8 eV, the mean ε₂ of the transitions between bands has 6 peaks, of which the lowest in energy and the most prominent are 32 at 0.6 eV, 15 at 1.9 eV, 7.4 at 4.3 eV and 7.4 at 6.0 eV. For light polarised across c, the ε₂ of the transitions between bands is already over 1 at 0.3 eV, the lowest energy that is looked at, so no onset is given. It is over 1 at the plasmon, so no clear window, in which it would stay under 1, opens there.", "At 633 nm, by axis, ε is −3.5 + 13i across c and 9.0 + 17i along c. Depending on the polarisation, it reflects 52% across c and 46% along c, a contrast of 7 points by the unrounded values.", "Between 0.5 and 5 eV, a small sphere of it in water absorbs with its most prominent peak at 2.32 eV, where its cross-section for each volume is 35 μm² per μm³ and ε is −1.6 + 5.0i for the polarisation that absorbs most. By 5 eV that cross-section has risen further, to 45. The sphere's plasmon needs ε₁ near −3.5 and a small ε₂.", "From 1.04 eV to 1.32 eV the crystal is hyperbolic: ε₁ is negative for one polarisation and positive for another, and in both larger in size than ε₂. The loss matters least at 1.20 eV, where ε is −14 + 10i across c and 12 + 7.4i along c. Its lower end is set by the negative ε₁, and just beyond it ε is −20 + 20i across c. Its upper end is set by the negative ε₁, and just beyond it ε is −7.5 + 7.5i across c."]}, "run_times": {"this_property": ["r²SCAN single point with independent-particle optics (6 atoms, 605 k-points, 62 empty bands): 9.7 min on 4 vCPUs (AMD EPYC)."]}}